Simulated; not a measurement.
{"formula": "VMoIrPt", "space_group": "Pmmm", "property": "Mössbauer parameters", "of": {"nucleus": "193Ir"}, "method": {"name": "r²SCAN", "program": "dft", "known_error": "These runs use's own PAW data, which differ from the ground state's."}, "notes": ["Spin–orbit coupling is left out, which can move the gradients at and beside Ir and Pt. In our tests it moved some heavy elements' by next to nothing, and Bi's in Bi₂Se₃ by over half."], "values": {"sites": {"Ir": {"isomer_shift_mm_per_s": 1.0, "quadrupole_splitting_mm_per_s": -0.53, "Vzz_1e21_V_per_m2": -3.2, "asymmetry": 0.64, "Vzz_axis": "along c"}}}, "structure": {"cell": {"a": 3.823, "b": 3.859, "c": 3.896}, "sites": [["V", "1a", 0, 0, 0], ["Mo", "1f", 0.5, 0.5, 0], ["Ir", "1g", 0, 0.5, 0.5], ["Pt", "1d", 0.5, 0, 0.5]], "relaxed_in": "r²SCAN", "starting_structure": "a calculated one from the Alexandria database"}, "ground_state": {"method": "r²SCAN", "program": "dft", "energy_above_hull_meV_per_atom": 51, "magnetic_order": "none"}, "notes_on_the_results": {"notes": ["The parameters are for atoms at rest. Velocities are for the γ ray of 73 keV. The splitting has the sign of eQVzz, for the ground level's tabulated quadrupole moment Q of +751 mb (Stone, IAEA, INDC(NDS)-0833, 2021).", "By Löwdin's projections in the DFT code, Ir's d orbitals hold 7.91 electrons, and dxy + dx²−y² − (dxz + dyz)/2 − dz² is 0.00, with z along the axis of Vzz. These counts move charge from anions to cations, so they compare only between sites with like neighbours, and to about 0.03 electron. A positive imbalance makes Vzz more positive, but uneven p orbitals, which aren't counted, often outweigh it.", "The isomer shift is against Ir metal, from the density at the nucleus by a straight line that is fitted to the measured shifts of 7 sites. So few sites make the known error itself unsure, and five of them are complex ions, which we calculated in salts of our own choice."]}, "run_times": {"this_property": ["r²SCAN single point with electric field gradients (4 atoms, 17,640 k-points): 2.0 min on 4 vCPUs (Intel Xeon).", "r²SCAN single point with electric field gradients on a coarser k-mesh as a check (4 atoms, 6,750 k-points): 31 s on 4 vCPUs (Intel Xeon).", "r²SCAN single point (4 atoms, 3,456 k-points): 38 s on 4 vCPUs (AMD EPYC).", "Together these used 13 vCPU-minutes."]}}